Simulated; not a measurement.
{"formula": "La2MnNi2", "space_group": "Immm", "property": "orbital make-up of the electronic states", "method": {"name": "r²SCAN, with Löwdin's projections of the states", "program": "our DFT code", "known_error": "In our tests on 61 crystals, our DFT code and VASP agreed within 0.05 eV on a centre and 1 point on a share nine times in ten, but another choice of orbitals often changes a share by 10 to 60% of itself, and typically moves a centre by 0.1 eV, or by 0.3 for an early metal's d and 0.7 for a metal's p."}, "notes": ["Our DFT code projects the states on free atoms' orbitals, made orthogonal by Löwdin's method, and our own script averages over energy, so counts and shares are approximate.", "A shell's centre is the mean energy of the middle 80% of its filled states, over all its element's atoms, and its marks are the means around their 10% and 90% points. Its count includes its share of the bonds, so a formally empty shell has one too.", "Energies are from the Fermi level, and states are counted down to −12 eV, or −17 for La 5d. A shell may have gaps between its marks, so its centre is a mean and needn't be a level. Weight in a distant band can pull a mark far out, and the centre too.", "Densities of states are of both spins, and are converged to about 5%, except beside narrow peaks and in dips. Those at the Fermi level are averaged over about 0.1 eV, so beside a steep edge they take in its tail.", "The rest of the states lies in shells that aren't named, such as most elements' outer s, or in no orbital, as between the atoms. Most metals' empty p shells aren't projected on, so their neighbours' counts and shares take in part of that weight.", "The d shell of La is wide enough to take in part of the neighbours' states, so its weight in the filled states and at the Fermi level can be too high.", "The f shell of La is empty in the free atom, so its count is mixed in from other states, and its weight in the filled states and at the Fermi level depends much on the projection.", "The remaining notes are on the crystal's structure and ground state.", "r²SCAN can give a metal moments that are too large, or that the real one lacks, and can choose the wrong order."], "caution": "The crystal's structure or ground state is in some doubt; see the notes after the results.", "values": {"filled_shells": {"La 5d": {"electrons_per_atom": 2.5, "centre_eV": -2.03, "lower_mark_eV": -4.1, "upper_mark_eV": -0.3}, "La 4f": {"electrons_per_atom": 0.2, "centre_eV": -1.58, "lower_mark_eV": -3.2, "upper_mark_eV": -0.2}, "Mn 3d": {"electrons_per_atom": 5.5, "centre_eV": -3.23, "lower_mark_eV": -3.9, "upper_mark_eV": -1.3}, "Ni 3d": {"electrons_per_atom": 8.9, "centre_eV": -1.95, "lower_mark_eV": -2.8, "upper_mark_eV": -1.2}}, "states_at_the_fermi_level_per_eV_per_atom": 0.77, "mean_states_per_eV_per_atom_in_ranges_from_the_fermi_level": {"−1.5 to 0 eV": 0.94, "−0.3 to 0 eV": 0.73, "0 to 0.3 eV": 0.92, "0 to 1.5 eV": 1.15}, "shares_at_the_fermi_level_percent": {"La 5d": 43, "Ni 3d": 25, "Mn 3d": 11, "La 4f": 5, "the rest": 16}, "states_at_the_fermi_level_per_eV_per_atom_of_its_element": {"La 5d": 0.83, "La 4f": 0.088, "Mn 3d": 0.42, "Ni 3d": 0.49}}, "structure": {"cell": {"a": 4.368, "b": 5.556, "c": 8.59}, "sites": [["La", "4i", 0, 0, 0.304], ["Mn", "2b", 0, 0.5, 0.5], ["Ni", "4g", 0, 0.2368, 0]], "relaxed_in": "r²SCAN", "starting_structure": "a calculated one from the Alexandria database"}, "ground_state": {"method": "r²SCAN", "program": "our DFT code", "energy_above_hull_meV_per_atom": 54, "magnetic_order": "antiferromagnetic"}, "notes_on_the_results": {"notes": ["Within 1.5 eV of the Fermi level the density of states, per eV and atom and averaged over about 0.1 eV, is highest (2.22) at −1.40 eV. It stays above half of that from −2.68 to −1.23 eV, which reaches beyond those 1.5 eV. Within 1.5 eV of the Fermi level it is lowest (0.54) at −0.80 eV.", "The remaining notes are on the crystal's structure and ground state.", "In its magnetic order, a distortion strains the crystal by up to 0.5%, which is averaged out in the structure that is given."]}, "run_times": {"this_property": ["Our DFT code, r²SCAN single point with density of states (10 atoms, 8×8×8 k-mesh, 15×15×15 k-mesh for the density of states, spin-polarised): 7.7 min on 16 vCPUs (Intel Xeon)."]}}